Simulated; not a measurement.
{"formula": "Mn2P2O7", "space_group": "P2_1/c", "property": "effective masses", "method": {"name": "r²SCAN+U without spin–orbit coupling or phonons, as the bare bands' conductivity masses, averaged over each edge's carriers at 300 K", "program": "The DFT code and BoltzTraP2 26.3.1"}, "notes": ["A carrier's mass is the harmonic mean over directions.", "The distance to the next band is the least at one k-point, among the states within 0.1 eV of the edge.", "The moments are held in their order, which a real crystal may have lost at 300 K. Another order, even of nearly the same energy, can halve or double a heavy mass.", "Values are capped at 50 mₑ. A heavier mass is only rough, and the interpolation's noise can make it far too light.", "These masses can depend strongly on the U, and with the same U two codes differed by a quarter in one of our tests. Real carriers in such a crystal may hop as small polarons, which are left out.", "The remaining notes are on the crystal's structure and ground state.", "In our tests on oxides of divalent Mn or Ni, the gap in r²SCAN with a U was mostly too narrow, by up to 1.8 eV.", "r²SCAN+U can choose the wrong magnetic order, or give one to a crystal that really has none."], "caution": "Some of these results are doubtful; see the notes after them.", "structure": {"cell": {"a": 4.547, "b": 10.328, "c": 5.407, "beta": 97.12}, "sites": [["Mn", "4e", 0.3975, 0.1534, 0.5899], ["P", "4e", 0.1418, 0.6103, 0.35], ["O", "2a", 0, 0, 0], ["O", "4e", 0.1133, 0.1977, 0.2533], ["O", "4e", 0.2878, 0.5442, 0.1438], ["O", "4e", 0.3703, 0.6781, 0.5357]], "relaxed_in": "r²SCAN+U (U = 1.7 eV on Mn)", "starting_structure": "a calculated one from the Alexandria database"}, "values": {"electron_mass_mₑ": 0.49, "electron_masses_by_direction_mₑ": {"at 6° from c": 0.47, "along b": 0.48, "at 6° from the normal to the bc plane": 0.52}, "electron_density_of_states_mass_mₑ": 0.48, "effective_density_of_conduction_states_at_300_K_per_cm3": 8.4e+18, "distance_to_the_next_conduction_band_of_its_spin_eV": 0.6, "hole_mass_mₑ": 5.7, "hole_masses_by_direction_mₑ": {"along b": 2.6, "along c": 6.9, "normal to the bc plane": "over 50"}, "hole_density_of_states_mass_mₑ": 7.5, "effective_density_of_valence_states_at_300_K_per_cm3": 5.1e+20, "distance_to_the_next_valence_band_of_its_spin_eV": 0.07}, "ground_state": {"method": "r²SCAN+U", "program": "dft", "energy_above_hull_meV_per_atom": 0, "magnetic_order": "antiferromagnetic"}, "notes_on_the_results": {"notes": ["Holes: 2.62 mₑ along b, 6.87 along c and 1100 normal to the bc plane, with a harmonic mean of 5.68. Their density-of-states mass, with all bands and valleys, is 7.46 mₑ. At the edge's own wavevector, the next band of its spin lies 0.31 eV lower. Among the states within 0.1 eV of the edge, that vertical distance falls to about 0.07 eV.", "The magnetic cell is twice as large as the crystal's primitive cell. That folds the bands, so the next band can be the same one, brought from another wavevector."], "on_the_method": {"known_error": "We have no test on magnets or on bands as narrow as its holes', whose masses depend strongly on the functional and the U, and whose real carriers often hop as small polarons."}}, "run_times": {"this_property": ["r²SCAN+U single point with band energies, 7 runs (44 atoms, 72 k-points, spin-polarised): from 26 s (bands at 1 k-point) to 4.4 min (bands at 320 k-points) on 16 vCPUs (AMD EPYC), summing to 14 min.", "BoltzTraP2, band interpolation and Boltzmann transport (44 atoms, 10 bands, 547 irreducible k-points): 19 s on 4 vCPUs (AMD EPYC).", "Together these used 3.8 vCPU-hours."]}}